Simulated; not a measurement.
{"film": "amorphous In–Ga–Zn oxide (In:Ga:Zn = 1:1:2)", "defect": "one added H", "series": "Added H atoms in amorphous In–Ga–Zn oxide (In:Ga:Zn = 1:1:2), from site to site", "method": "Plane-wave PAW DFT in our DFT code, at the one k-point (¼, ¼, ¼) and at the film's own fixed lattice. r²SCAN found the structures, with the middle of a smooth cutoff at 330 eV in the searches and then at 540 eV. HSE06, DD-PBE0 and HISS are single points at those structures, at 510 eV. DD-PBE0 has 1/ε∞ = 0.28 of exact exchange, by the film's calculated ε∞, and HISS is a double range-separated hybrid. An even number of electrons was relaxed without spin, and then tested for a lower magnetic state in r²SCAN, but in the hybrids only at saddles with a narrow gap. \"HSE06, relaxed\" is no single point, but has each structure converged again in HSE06. At each charge DFT relaxed starting structures about the site, and for a full shell that stayed there a learned potential proposed more. The lowest form at the site was taken, which needn't be the lowest in the cell. Where hops were searched, it then settled, step by step, into any lower minimum that it reaches with its electrons kept, either over less than 0.2 eV or, if that minimum is no hop away, by a way no higher than its lowest hop. Values are for the settled form unless they say otherwise. H was searched throughout one sphere, of radius 3.5 Å about an O, so its forms lie at different places. At +1 it's a hydroxyl. At −1 it was searched as H⁻ on metal, and separately as a hydroxyl beside two electrons that metals trap within 4.2 Å of the H, and a level takes the lower of those in each method unless it says otherwise. That second search mostly began by drawing two metals together as the O between them made way. It had no learned potential, hops or settling, so how fast its form arises is unknown, and charge 0 wasn't started from it. A hop moves an O or H by over 1.5 Å to another site, or changes what an H is bonded to. It keeps any trapped electrons at every minimum and saddle on its way, and in r²SCAN has a barrier back of at least 0.15 eV. Its barrier is r²SCAN's highest saddle over the start, with no zero-point energy or correction for images. Where it has several, those within 0.1 eV of that one were tested too, and some lower ones, as where its prefactor is large. Its rate adds the waiting time over any of them that lengthens the wait by a quarter or more in some method. An untested one may still be the slowest. A rate is along that one way, and counts no time in any minimum but the start. A hop's end may fall further. A single hop may be undone, so these aren't the activation energies of diffusion. Climbing-image nudged elastic bands (NEBs) ran towards the likeliest neighbouring minima. A saddle was sought at each hump, and any that converged was relaxed down both sides, until saddles, or NEBs with no hump, joined the two ends, or a few rounds had run. The lowest hops found are given, with each sort of end in turn. Rates are from harmonic transition-state theory with quantum modes and no thermal expansion, times Skodje and Truhlar's tunnelling factor for a parabolic barrier. A prefactor is one saddle's rate divided by exp(−barrier/kT), so it includes the zero-point energy, which the barrier leaves out. Every method's rate has r²SCAN's prefactor, in which any other mode within 15 cm⁻¹ of zero counts as 15. The modes are the whole cell's, at the lower cutoff. Structures and charges are r²SCAN's. In, Ga and Zn count as bonded to O within 2.65, 2.35 and 2.5 Å, and to H within 2.45, 2.2 and 2.25. A bond to O is broken or made if it passes that by 0.15 Å on both sides. Coordinates are in Å from the O, the vacant site, the H or the middle of two H.", "film's_making": "The film is modelled by 8 cubic, periodic and stoichiometric cells of 162 atoms, with no surface and no hydrogen of their own. A learned potential cooled each from a melt, at 30 K/ps from 1,900 to 700 K, at no pressure. Most compositions were cooled more slowly, but those like this one then tend to crystallise. r²SCAN relaxed the cells to zero pressure, though a cube keeps a shear stress of about 1 GPa, and aged them: it put a vacancy (neutral, and +2) or a proton at each O, or a hydride beside each metal atom, relaxed, undid that and relaxed again, and kept any form that was over 0.04 eV lower with no O–O or metal–metal bond. A wider search can still find lower ones. A sputtered or ALD film isn't made so, and its structure may differ.", "known_errors": "At 34 sites r²SCAN's search was repeated with twice the effort and another seed. Of their 50 lowest barriers, 37 stayed within 0.05 eV. The rest moved by a median of 24%, and three several-fold, mostly as the defect began in another form. At the full cutoff and with opposite finite differences, 12 hops' r²SCAN prefactors moved by 0.08 of a decade (root mean square; 20%), but the harmonic approximation itself wasn't tested. Converged again in cells eight times as large, in r²SCAN at the lower cutoff, 61 barriers moved by 0.10 eV (root mean square; 12% of their mean), and most where the defect rearranges the film widely. Nine more had saddles whose filled level lay over r²SCAN's conduction edge or within 0.3 eV of it, and at least four of those ionised. Even with their electrons kept at the defect, the nine fell by 25% on average (17% in HSE06 at those structures), and two by over 75%. At the same structures, 31 r²SCAN barriers differed in VASP by 0.05 eV (root mean square; 6%). Against the RPA at the same structures, 36 barriers of defects with H were on average 12% lower in r²SCAN, and 7 to 8% in HSE06 and DD-PBE0, while HISS's scattered by 12%. For 24 of bare vacancies, the root mean square difference was 5% in HSE06 and DD-PBE0, 10% in r²SCAN and 14% in HISS. ", "lab_check": "We found no measurement of single hops in a film, or of H⁻'s, so only H⁺'s long-range diffusion was tested. For H⁺ in crystalline In₂O₃, HSE06's diffusivity at 450 °C was 6 times the measured one, within our bar of 30 times, but its activation energy was 44% (0.21 eV) too high, which misses our bar of 25%. In amorphous InGaZnO₄, HSE06's diffusivity (a geometric mean of eight cells) was off from four measured ones by a factor of 12 (from the logarithms' root mean square), within the bar of 30, being about 12 times too low at 100 °C and 19 times too high at 400. Its activation energy was 54% (0.44 eV) over the slope through those four, which misses the bar of 25%, and the other methods' were 46 to 68% over. The search was widened after the first comparison, in which HSE06 had a factor of 14 and 61%. The four are from one study, by way of a later paper's figure, of films rich in H whose ratio we took to be 1:1:1, and don't lie on one line: deuterium's slope up to 200 °C is 0.89 eV, and H's from 300 °C is 1.29. In crystalline ZnO, where we set no bar as measured slopes disagree, HSE06's diffusivity at 300 °C was about 85 times two measured ones, which traps may lower. Models of films' anneals and transistors' drift that were built on like calculations have missed their tests against measurements.", "cell": {"atoms": "In18 Ga18 Zn36 O90", "side_Å": 12.61, "film's_density_g/cm³": 5.67}, "site": "cell 3, site 120, an O that was chosen at random, apart from its cell's others", "charges": [{"charge": "+1", "start": {"hydrogen_is": "a hydroxyl", "hydrogen": [{"nearest_O_Å": 0.984, "next_O_Å": 1.81, "between_those_O_Å": 2.79, "nearest_O's_metals": "Zn at 1.93 Å (4 O), Zn at 2.05 Å (5 O), Zn at 2.06 Å (4 O)", "Bader_charge_e": 0.61}]}, "search": "16 relaxations at neighbouring places, 28 NEBs and 31 saddles", "hops": [{"hop": "the proton moves to another O", "saddles_on_the_way": 2, "at_the_highest": "H turns on its O", "H_moves_Å": [3.04], "film's_change": {"furthest_move": "Zn by 0.64 Å", "move_over_0.5_Å": "1 Zn and 1 O", "bonds_broken": "1 Zn–O"}, "saddle": {"its_unstable_mode_moves_most": "H", "hydrogen": [{"nearest_O_Å": 0.966, "next_O_Å": 2.02, "between_those_O_Å": 2.94, "nearest_O's_metals": "Zn at 1.94 Å (5 O), Zn at 2.01 Å (4 O)", "Bader_charge_e": 0.57}], "atoms_within_3.5_Å_of_the_moving_H_xyz": "H 0.00 0.00 0.00; O 0.78 0.36 -0.44; O -1.09 -1.05 1.35; Zn -1.00 1.60 0.85; O -2.21 0.86 -0.62; Zn 0.87 -0.05 -2.41; Ga -1.17 -2.49 0.18; Zn 1.88 1.95 -0.65; O -0.02 1.39 2.56; In 0.44 -0.63 2.83; Ga -2.08 -0.23 -2.08; O 2.24 -0.89 1.73; O -1.68 -2.03 -1.55; In 2.28 -2.05 0.00; O 1.87 -1.58 -1.98; O -0.15 3.20 0.03; O -0.79 0.48 -3.24; O 0.45 -3.34 0.20", "imaginary_wavenumber_cm⁻¹": 233}, "end": {"hydrogen_is": "a hydroxyl", "hydrogen": [{"nearest_O_Å": 0.983, "next_O_Å": 1.87, "between_those_O_Å": 2.83, "nearest_O's_metals": "Ga at 1.86 Å (4 O), Zn at 2.05 Å (5 O)", "Bader_charge_e": 0.59}]}, "end_over_the_start_eV": {"r²SCAN": 0.59, "HSE06": 0.63, "DD-PBE0": 0.64, "HISS": 0.68, "HSE06, relaxed": 0.63}, "barrier_eV": {"r²SCAN": 0.91, "HSE06": 0.99, "DD-PBE0": 1.01, "HISS": 1.08, "HSE06, relaxed": 0.99}, "barrier's_range_across_methods": {"eV": 0.17, "percent_of_their_mean": 17}, "zero-point_change_eV": -0.08, "rates": {"100 °C": {"prefactor_THz": 580.0, "log10_of_the_rate_per_second": {"r²SCAN": 2.4, "HSE06": 1.3, "DD-PBE0": 1.1, "HISS": 0.2, "HSE06, relaxed": 1.4}, "range_in_decades": 2.2, "H's_rate_over_D's": 1.3}, "250 °C": {"prefactor_THz": 450.0, "log10_of_the_rate_per_second": {"r²SCAN": 5.8, "HSE06": 5.1, "DD-PBE0": 4.9, "HISS": 4.3, "HSE06, relaxed": 5.1}, "range_in_decades": 1.6, "H's_rate_over_D's": 1.2}, "400 °C": {"prefactor_THz": 410.0, "log10_of_the_rate_per_second": {"r²SCAN": 7.8, "HSE06": 7.2, "DD-PBE0": 7.0, "HISS": 6.5, "HSE06, relaxed": 7.2}, "range_in_decades": 1.2, "H's_rate_over_D's": 1.2}}}, {"hop": "the proton moves to another O", "saddles_on_the_way": 3, "at_the_highest": "H turns on its O", "H_moves_Å": [3.09], "film's_change": {"furthest_move": "In by 0.94 Å", "move_over_0.5_Å": "1 In", "bonds_broken": "1 In–O and 2 Zn–O", "bonds_made": "1 In–O, 1 Ga–O and 1 Zn–O"}, "saddle": {"its_unstable_mode_moves_most": "H", "hydrogen": [{"nearest_O_Å": 0.97, "next_O_Å": 2.06, "between_those_O_Å": 2.8, "nearest_O's_metals": "Ga at 1.88 Å (4 O), Ga at 1.89 Å (4 O)", "Bader_charge_e": 0.62}], "atoms_within_3.5_Å_of_the_moving_H_xyz": "H 0.00 0.00 0.00; O 0.35 0.88 -0.21; O 0.90 -1.86 -0.02; Ga 1.83 1.16 0.92; Ga 0.38 1.17 -2.07; O -1.09 -0.79 2.08; O -1.54 -1.39 -1.38; In -1.15 -2.19 0.51; O -2.69 0.76 0.09; O 1.83 -0.18 2.14; Zn 1.34 -1.94 -1.90; Zn -1.88 2.37 -0.37; O 0.76 -0.36 -2.98; Zn -2.59 0.15 -1.73; O -1.33 1.75 -2.42; Ga 0.25 -0.43 3.31; O 1.35 2.73 1.70; Ga 2.23 -2.47 1.08", "imaginary_wavenumber_cm⁻¹": 298}, "end": {"hydrogen_is": "a hydroxyl", "hydrogen": [{"nearest_O_Å": 1.011, "next_O_Å": 1.57, "between_those_O_Å": 2.56, "nearest_O's_metals": "Ga at 1.96 Å (5 O), Zn at 2.02 Å (4 O), In at 2.36 Å (5 O)", "Bader_charge_e": 0.61}]}, "end_over_the_start_eV": {"r²SCAN": 0.73, "HSE06": 0.82, "DD-PBE0": 0.85, "HISS": 1.02, "HSE06, relaxed": 0.81}, "barrier_eV": {"r²SCAN": 0.92, "HSE06": 1.0, "DD-PBE0": 1.02, "HISS": 1.11, "HSE06, relaxed": 1.0}, "barrier's_range_across_methods": {"eV": 0.19, "percent_of_their_mean": 19}, "zero-point_change_eV": -0.06, "other_saddles_that_slow_it": [{"over_r²SCAN's_highest_eV": {"r²SCAN": -0.04, "HSE06": -0.02, "DD-PBE0": -0.01, "HISS": 0.06}, "imaginary_wavenumber_cm⁻¹": 48, "zero-point_change_eV": -0.07, "prefactor_THz": {"100 °C": 31.0, "250 °C": 20.0, "400 °C": 16.0}}], "rates": {"100 °C": {"prefactor_THz": 140.0, "log10_of_the_rate_per_second": {"r²SCAN": 1.4, "HSE06": 0.2, "DD-PBE0": -0.3, "HISS": -2.2, "HSE06, relaxed": 0.1}, "range_in_decades": 3.6, "H's_rate_over_D's": 1.4}, "250 °C": {"prefactor_THz": 120.0, "log10_of_the_rate_per_second": {"r²SCAN": 4.7, "HSE06": 3.8, "DD-PBE0": 3.5, "HISS": 2.1, "HSE06, relaxed": 3.8}, "range_in_decades": 2.6, "H's_rate_over_D's": 1.3}, "400 °C": {"prefactor_THz": 120.0, "log10_of_the_rate_per_second": {"r²SCAN": 6.5, "HSE06": 5.8, "DD-PBE0": 5.6, "HISS": 4.5, "HSE06, relaxed": 5.8}, "range_in_decades": 2.1, "H's_rate_over_D's": 1.2}}, "notes": ["Its rates, and H's over D's (in r²SCAN), count the other saddle given too, while the barrier and the prefactor beside them are those of r²SCAN's highest alone. A height over it is from single points at both saddles, as the search left them, with spin tested only at a narrow gap. Relaxed HSE06 takes HSE06's."]}, {"hop": "the proton moves to another O", "saddles_on_the_way": 2, "H_moves_Å": [3.57], "film's_change": {"furthest_move": "In by 0.92 Å", "move_over_0.5_Å": "1 In and 1 O", "bonds_broken": "1 In–O and 2 Zn–O", "bonds_made": "1 In–O, 1 Ga–O and 2 Zn–O"}, "saddle": {"its_unstable_mode_moves_most": "H", "hydrogen": [{"nearest_O_Å": 1.133, "next_O_Å": 1.3, "between_those_O_Å": 2.42, "nearest_O's_metals": "Zn at 1.92 Å (4 O), In at 2.11 Å (6 O), Zn at 2.42 Å (4 O)", "Bader_charge_e": 0.62}], "atoms_within_3.5_Å_of_the_moving_H_xyz": "H 0.00 0.00 0.00; O 0.40 -0.85 -0.63; O -0.45 1.14 0.44; Zn -0.53 1.21 -1.50; In 1.13 -1.82 1.11; Zn 0.91 2.45 0.56; O 2.48 1.32 0.27; O 1.04 -0.38 2.64; Zn 0.51 -2.17 -2.02; Zn -1.93 1.83 1.60; O 0.99 2.18 -2.05; O -0.82 -2.86 1.25; Ga -2.38 -1.90 1.16; O -2.33 -0.47 2.32; O -2.96 -1.45 -0.55; Ga 2.62 1.50 -1.53; O -2.15 1.08 -2.39", "imaginary_wavenumber_cm⁻¹": 409}, "end": {"hydrogen_is": "a hydroxyl", "hydrogen": [{"nearest_O_Å": 0.991, "next_O_Å": 1.67, "between_those_O_Å": 2.66, "nearest_O's_metals": "Zn at 2.00 Å (4 O), Zn at 2.00 Å (4 O), In at 2.21 Å (6 O)", "Bader_charge_e": 0.6}]}, "end_over_the_start_eV": {"r²SCAN": 0.48, "HSE06": 0.58, "DD-PBE0": 0.62, "HISS": 0.81, "HSE06, relaxed": 0.58}, "barrier_eV": {"r²SCAN": 1.13, "HSE06": 1.18, "DD-PBE0": 1.21, "HISS": 1.3, "HSE06, relaxed": 1.18}, "barrier's_range_across_methods": {"eV": 0.17, "percent_of_their_mean": 14}, "zero-point_change_eV": -0.15, "other_saddles_that_slow_it": [{"over_r²SCAN's_highest_eV": {"r²SCAN": -0.01, "HSE06": -0.01, "DD-PBE0": -0.03, "HISS": -0.06}, "imaginary_wavenumber_cm⁻¹": 240, "zero-point_change_eV": -0.06, "prefactor_THz": {"100 °C": 330.0, "250 °C": 280.0, "400 °C": 270.0}}], "rates": {"100 °C": {"prefactor_THz": 4300.0, "log10_of_the_rate_per_second": {"r²SCAN": -0.7, "HSE06": -1.3, "DD-PBE0": -1.5, "HISS": -2.4, "HSE06, relaxed": -1.2}, "range_in_decades": 1.7, "H's_rate_over_D's": 1.6}, "250 °C": {"prefactor_THz": 1500.0, "log10_of_the_rate_per_second": {"r²SCAN": 3.5, "HSE06": 3.1, "DD-PBE0": 2.9, "HISS": 2.3, "HSE06, relaxed": 3.1}, "range_in_decades": 1.3, "H's_rate_over_D's": 1.5}, "400 °C": {"prefactor_THz": 850.0, "log10_of_the_rate_per_second": {"r²SCAN": 5.9, "HSE06": 5.6, "DD-PBE0": 5.4, "HISS": 4.9, "HSE06, relaxed": 5.6}, "range_in_decades": 1.0, "H's_rate_over_D's": 1.5}}, "notes": ["Its rates, and H's over D's (in r²SCAN), count the other saddle given too, while the barrier and the prefactor beside them are those of r²SCAN's highest alone. A height over it is from single points at both saddles, as the search left them, with spin tested only at a narrow gap. Relaxed HSE06 takes HSE06's."]}]}, {"charge": "−1", "start": {"hydrogen_is": "H on metal", "hydrogen": [{"nearest_O_Å": 2.373, "its_metals": "Zn at 1.67 Å (4 O), In at 1.90 Å (5 O)", "Bader_charge_e": -0.46}]}, "search": "22 relaxations at neighbouring places, 14 NEBs and 25 saddles", "ionising": "It can give electrons to the conduction band, as it becomes a hydroxyl. In r²SCAN the lowest such way found has its top 1.30 eV over the start. That is only an upper bound, and has no rate, since the band lies well over its true edge at this k-point.", "hops": [{"hop": "H moves among the metals", "saddles_on_the_way": 1, "H_moves_Å": [2.23], "film's_change": {"furthest_move": "O by 1.83 Å", "move_over_0.5_Å": "2 O, 2 Zn and 2 In", "bonds_broken": "4 Zn–O", "bonds_made": "3 In–O and 4 Zn–O"}, "saddle": {"its_unstable_mode_moves_most": "O", "hydrogen": [{"nearest_O_Å": 2.355, "its_metals": "Zn at 1.63 Å (3 O), In at 1.98 Å (5 O), Zn at 2.18 Å (4 O)", "Bader_charge_e": -0.44}], "moving_O's_metals": "In at 2.10 Å (5 O), In at 2.11 Å (5 O)", "atoms_within_3.5_Å_of_the_moving_O_xyz": "O 0.00 0.00 0.00; In -1.94 0.66 -0.47; In 0.65 -1.15 1.65; H 0.96 0.66 2.40; In -0.40 -2.12 -1.63; In 2.46 -0.89 -0.73; O 1.03 -2.53 -0.07; Zn 1.09 2.03 1.52; O -0.94 1.52 -2.17; O 1.23 -1.04 -2.51; O -2.09 -0.84 -2.23; O -1.21 -1.47 2.54; O 2.79 -0.80 1.36; O -3.28 -0.47 0.74; O 2.92 0.99 -1.52; In 1.37 1.05 -2.99", "imaginary_wavenumber_cm⁻¹": 164}, "end": {"hydrogen_is": "H on metal", "hydrogen": [{"nearest_O_Å": 2.333, "its_metals": "Zn at 1.54 Å (3 O), In at 2.18 Å (5 O)", "Bader_charge_e": -0.4}]}, "end_over_the_start_eV": {"r²SCAN": 0.01, "HSE06": 0.18, "DD-PBE0": 0.19, "HISS": 0.28, "HSE06, relaxed": 0.17}, "barrier_eV": {"r²SCAN": 0.53, "HSE06": 0.66, "DD-PBE0": 0.69, "HISS": 0.83, "HSE06, relaxed": 0.66}, "barrier's_range_across_methods": {"eV": 0.3, "percent_of_their_mean": 44}, "zero-point_change_eV": -0.07, "rates": {"100 °C": {"prefactor_THz": 230.0, "log10_of_the_rate_per_second": {"r²SCAN": 7.2, "HSE06": 5.4, "DD-PBE0": 5.1, "HISS": 3.2, "HSE06, relaxed": 5.4}, "range_in_decades": 4.0, "H's_rate_over_D's": 1.0}, "250 °C": {"prefactor_THz": 170.0, "log10_of_the_rate_per_second": {"r²SCAN": 9.1, "HSE06": 7.9, "DD-PBE0": 7.6, "HISS": 6.3, "HSE06, relaxed": 7.9}, "range_in_decades": 2.9, "H's_rate_over_D's": 1.0}, "400 °C": {"prefactor_THz": 150.0, "log10_of_the_rate_per_second": {"r²SCAN": 10.2, "HSE06": 9.2, "DD-PBE0": 9.0, "HISS": 8.0, "HSE06, relaxed": 9.2}, "range_in_decades": 2.2, "H's_rate_over_D's": 1.0}}}, {"hop": "from H on metal to a hydroxyl", "saddles_on_the_way": 1, "H_moves_Å": [2.1], "film's_change": {"furthest_move": "In by 0.97 Å", "move_over_0.5_Å": "2 In, 1 Zn and 1 O", "bonds_broken": "1 In–O, 1 Ga–O and 1 Zn–O", "bonds_made": "1 Ga–O and 1 Zn–O"}, "saddle": {"its_unstable_mode_moves_most": "H", "hydrogen": [{"nearest_O_Å": 1.355, "next_O_Å": 2.77, "between_those_O_Å": 3.84, "nearest_O's_metals": "Ga at 1.86 Å (4 O), Zn at 1.97 Å (4 O), Zn at 2.10 Å (4 O)", "its_metals": "Zn at 1.80 Å (4 O), In at 1.97 Å (4 O)", "Bader_charge_e": -0.04}], "atoms_within_3.5_Å_of_the_moving_H_xyz": "H 0.00 0.00 0.00; O -0.47 1.05 0.71; Zn 1.37 0.13 1.17; In 0.28 -1.84 -0.64; Zn 0.50 0.82 -2.16; Ga -1.75 0.14 1.70; O -0.31 -0.84 -2.63; Zn -0.56 2.86 -0.09; O -1.33 -1.62 2.10; O 0.69 2.65 -1.51; O 2.55 1.78 0.74; O -3.16 -0.11 0.52; O 2.47 0.88 -1.88; O -1.58 -2.78 -0.49; O 2.52 -1.37 1.73; O 2.20 -2.13 -1.53; O 1.31 0.67 3.12", "imaginary_wavenumber_cm⁻¹": 1143}, "end": {"hydrogen_is": "a hydroxyl", "hydrogen": [{"nearest_O_Å": 0.971, "next_O_Å": 2.67, "between_those_O_Å": 2.96, "nearest_O's_metals": "Ga at 1.91 Å (4 O), Zn at 2.07 Å (4 O), Zn at 2.28 Å (4 O)", "Bader_charge_e": 0.54}], "trapped_electrons": {"of_the_highest_filled_level": "In with 4 O has 18% (and gains 0.64 e), Zn with 4 O has 16% (and gains 0.32 e)", "closest_of_those_metals": "In–Zn at 2.61 Å, against 3.96 in the perfect film"}}, "end_over_the_start_eV": {"r²SCAN": 0.46, "HSE06": 0.34, "DD-PBE0": 0.36, "HISS": 0.42, "HSE06, relaxed": 0.33}, "barrier_eV": {"r²SCAN": 1.14, "HSE06": 1.09, "DD-PBE0": 1.12, "HISS": 1.2, "HSE06, relaxed": 1.09}, "barrier's_range_across_methods": {"eV": 0.11, "percent_of_their_mean": 10}, "zero-point_change_eV": -0.04, "rates": {"100 °C": {"prefactor_THz": 480.0, "log10_of_the_rate_per_second": {"HSE06": -0.1, "DD-PBE0": -0.4, "HISS": -1.6, "HSE06, relaxed": 0.0}, "range_in_decades": 1.5, "H's_rate_over_D's": 3.3}, "250 °C": {"prefactor_THz": 220.0, "log10_of_the_rate_per_second": {"HSE06": 3.8, "DD-PBE0": 3.6, "HISS": 2.8, "HSE06, relaxed": 3.9}, "range_in_decades": 1.1, "H's_rate_over_D's": 2.1}, "400 °C": {"prefactor_THz": 160.0, "log10_of_the_rate_per_second": {"HSE06": 6.0, "DD-PBE0": 5.9, "HISS": 5.2, "HSE06, relaxed": 6.1}, "range_in_decades": 0.8, "H's_rate_over_D's": 1.8}}, "notes": ["At the saddle, in r²SCAN, the highest filled level lies over the conduction edge or within 0.3 eV of it, so in a larger cell the band may take its electrons.", "At the end, in r²SCAN, the highest filled level lies over the conduction edge or within 0.3 eV of it, so in a larger cell the band may take its electrons."]}]}], "note_on_the_runs": "A run of rough relaxations has up to four, with the time of all and the steps of the longest.", "run_times": ["rough r²SCAN relaxations of a search, in our DFT code, 10 runs (163 atoms): 153 to 515 s each on 8 vCPUs (AMD EPYC).", "rough r²SCAN bands, with their saddles and descents, in our DFT code, 42 runs (163 atoms): 115 to 2,399 s each on 8 vCPUs (AMD EPYC, Intel Xeon).", "r²SCAN saddle search and single point, in our DFT code, 6 runs (163 atoms): 208 to 422 s each on 8 vCPUs (AMD EPYC).", "single points in HSE06, DD-PBE0, HISS, with the search for lower states, in our DFT code, 10 runs (163 atoms): 35 to 111 s each on one H200.", "HSE06 saddle search and single point, in our DFT code, 5 runs (163 atoms): 25 to 40 s each on one H200.", "r²SCAN relaxation and single point, in our DFT code, 5 runs (163 atoms): 168 to 328 s each on 8 vCPUs (AMD EPYC).", "HSE06 relaxation and single point, in our DFT code, 5 runs (163 atoms): 25 to 32 s each on one H200.", "the whole cell's rough r²SCAN force constants, by finite differences, in our DFT code, 7 runs (163 atoms): 162 to 209 s each on one H200.", "the whole cell's rough r²SCAN force constants, by finite differences, in our DFT code, 4 runs (163 atoms): 168 to 191 s each on one H100.", "single points in r²SCAN, HSE06, DD-PBE0, HISS, with the search for lower states, in our DFT code, 7 runs (163 atoms): 42 to 83 s each on one H100."]}